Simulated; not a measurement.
{"formula": "K3Zn4F12", "space_group": "Im-3m", "property": "Bader charges", "method": {"name": "r²SCAN, with Bader's analysis of the density", "program": "our DFT code", "known_error": "In our tests on over 100 crystals, our DFT code's and VASP's mean charges of an element differed by 0.01 e in the median, and by about 0.3 e at most, in perchlorates, where our DFT code's match a calculation with all the electrons."}, "notes": ["A Bader charge is not an oxidation state: in a salt it's usually smaller, and in an alloy it also counts how the atoms share the space.", "Our own script averages the atoms' charges, and gives any maximum of the density on a bond between two like atoms of a non-metal or metalloid to those atoms.", "Electrons between the atoms, as in an electride, count as an atom's unless the density has a maximum there."], "caution": "The crystal's structure or ground state is in some doubt; see the notes after the results.", "structure": {"cell": {"a": 7.976}, "sites": [["K", "6b", 0, 0.5, 0.5], ["Zn", "8c", 0.25, 0.25, 0.25], ["F", "24h", 0, 0.2553, 0.2553]], "relaxed_in": "r²SCAN", "starting_structure": "a calculated one from the Alexandria database"}, "values": {"mean_charges_e": {"K": 0.9, "Zn": 1.6, "F": -0.76}, "mean_basin_volumes_Å3": {"K": 16.8, "Zn": 8.0, "F": 13.6}}, "ground_state": {"method": "r²SCAN", "program": "our DFT code", "energy_above_hull_meV_per_atom": 2, "magnetic_order": "none"}, "notes_on_the_results": {"notes": ["The basins leave out 3% of the cell, where the density is under 0.001 electrons per bohr³.", "The remaining notes are on the crystal's structure and ground state.", "By the formula's charges, its anions' p bands have holes, which r²SCAN tends to spread too far. A real crystal would probably trap those, on single anions or between two, and so have a gap."]}, "run_times": {"this_property": ["Our DFT code, r²SCAN single point with Bader charges (19 atoms, 7×7×7 k-mesh): 24 s on 4 vCPUs (Intel Xeon)."]}}